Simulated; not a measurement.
{"formula": "MgTaPt2", "space_group": "Pmm2", "property": "Bader charges", "method": {"name": "r²SCAN, with Bader's analysis of the density", "program": "our DFT code", "known_error": "In our tests on over 100 crystals, our DFT code's and VASP's mean charges of an element differed by 0.01 e in the median, and by about 0.3 e at most, in perchlorates, where our DFT code's match a calculation with all the electrons."}, "notes": ["A Bader charge is not an oxidation state: in a salt it's usually smaller, and in an alloy it also counts how the atoms share the space.", "Our own script averages the atoms' charges, and gives any maximum of the density on a bond between two like atoms of a non-metal or metalloid to those atoms.", "Electrons between the atoms, as in an electride, count as an atom's unless the density has a maximum there.", "The values leave out spin–orbit coupling."], "caution": "The crystal's structure or ground state is in some doubt; see the notes after the results.", "structure": {"cell": {"a": 2.81, "b": 4.722, "c": 4.853}, "sites": [["Mg", "1a", 0, 0, 0], ["Ta", "1b", 0, 0.5, 0.4152], ["Pt", "1c", 0.5, 0, 0.5174], ["Pt", "1d", 0.5, 0.5, 0.9213]], "relaxed_in": "r²SCAN", "starting_structure": "a calculated one from the Alexandria database"}, "values": {"mean_charges_e": {"Mg": 1.63, "Ta": 1.39, "Pt": -1.51}, "mean_basin_volumes_Å3": {"Mg": 5.2, "Ta": 13.4, "Pt": 22.9}}, "ground_state": {"method": "r²SCAN", "program": "our DFT code", "energy_above_hull_meV_per_atom": 39, "magnetic_order": "none"}, "notes_on_the_results": {"notes": ["The remaining notes are on the crystal's structure and ground state.", "Another structure of this formula, one from Alexandria in space group P4/mmm, lies 38 meV per atom below the crystal."]}, "run_times": {"this_property": ["Our DFT code, r²SCAN single point with Bader charges (4 atoms, 3,200 k-points): 31 s on 4 vCPUs (Intel Xeon)."]}}